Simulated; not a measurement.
{"formula": "Sr2V2O7", "space_group": "C2/m", "property": "refractive index and optical absorption", "method": {"name": "r²SCAN by independent particles, moved to HSE06's gap, without excitons, local fields, phonons or spin–orbit coupling", "program": "dft", "known_error": "In our tests on 54 crystals with direct gaps over 1.2 eV, it missed the refractive index measured below the gap by 3% on average, while Abbe numbers were about a quarter too high, and absorption near the edge was often only half the measured."}, "notes": ["The onsets share the error of HSE06's gap. In our tests on 35 oxides of early transition metals to which it gave over 4 eV, HSE06's gap was always wider than the measured one, mostly an edge of absorption, by 1.0 eV on average.", "Coordinates of k are in the reciprocal axes of the conventional cell.", "The remaining notes are on the crystal's structure and ground state.", "In our tests on thirteen oxides of pentavalent V, the gap in r²SCAN was from 13% narrower than the measured one to 30% wider, and more often wider."], "caution": "The crystal's structure or ground state is in some doubt; see the notes after the results.", "structure": {"cell": {"a": 7.604, "b": 9.711, "c": 4.994, "beta": 101.29}, "sites": [["Sr", "4g", 0, 0.3012, 0], ["V", "4i", 0.2186, 0, 0.4168], ["O", "2c", 0, 0, 0.5], ["O", "4i", 0.3717, 0, 0.7096], ["O", "8j", 0.2408, 0.143, 0.2331]], "relaxed_in": "r²SCAN", "starting_structure": "a calculated one from the Alexandria database"}, "values": {"refractive_index_at_long_wavelengths": 1.87, "electronic_permittivity": 3.5, "refractive_index_at_589_nm": 1.92, "refractive_index_at_589_nm_by_polarisation": {"at 22° from a": 1.86, "along b": 1.94, "at 33° from c": 1.95}, "birefringence_at_long_wavelengths": 0.084, "birefringence_at_589_nm": 0.089, "abbe_number": 26, "onset_of_direct_absorption_at_1_per_μm_eV": 5.08, "onset_above_band_gap_eV": 0.19, "onset_of_direct_absorption_at_10_per_μm_eV": 5.13, "direct_absorption_at_589_nm_per_μm": 0, "efficiency_of_an_ideal_solar_cell_0.5_μm_thick_by_direct_absorption_percent": 0.0}, "ground_state": {"method": "r²SCAN", "program": "dft", "energy_above_hull_meV_per_atom": 26, "magnetic_order": "none"}, "notes_on_the_results": {"notes": ["Every transition is moved up by 1.20 eV, which makes the least direct gap 5.08 eV, as in HSE06. The band gap in HSE06 is 4.90 eV, and without phonons nothing is absorbed between the two.", "The transition across r²SCAN's least direct gap, at the zone-boundary point k = (0, 1, 0.5), is weak: its Kane energy 2|p|²/m is 0.69 eV, as a mean over polarisations. That is summed over the 2 transitions within about 0.03 eV of the lowest. The first transition at that point whose mean Kane energy is 1 eV or more lies 1.70 eV higher. But absorption is strong just above that gap, so the transition across the least direct gap doesn't describe the edge.", "The polarisations' onsets lie close together: their spread, from where one reaches 1 per μm to where all do, is 0.01 eV.", "Up to 12 eV, the mean ε₂, smoothed, has 5 peaks, of which the lowest in energy and the most prominent are 5.4 at 5.4 eV, 4.1 at 6.2 eV, 5.4 at 8.3 eV and 5.2 at 9.9 eV.", "The remaining notes are on the crystal's structure and ground state.", "The crystal lies 26 meV per atom above another structure of this formula, in space group P4_1."]}, "run_times": {"this_property": ["HSE06 single point with band energies (11 atoms, 36 k-points, bands at 6 k-points): 15 s on 16 vCPUs (AMD EPYC).", "r²SCAN single point with independent-particle optics, 2 runs (11 atoms, 96 k-points): 15 s (1 k-point for the optics, 41 empty bands) and 2.4 min (58 empty bands) on 4 vCPUs (AMD EPYC).", "Together these used 15 vCPU-minutes."]}}